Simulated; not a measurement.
{"formula": "Au", "space_group": "Fm-3m", "property": "the elastic constants, and the bulk, shear and Young's moduli", "method": {"name": "small strains, starting from the crystal as relaxed in vdW-DF3-opt2", "program": "VASP 6.6.1", "run_in": "vdW-DF3-opt2", "as_run": ["VASP strained the relaxed crystal, in vdW-DF3-opt2."], "in_general": "The cell is strained slightly along each independent direction, its atoms are relaxed, and the elastic constants are read from the stresses, in the ground state's own method and magnetic order. The moduli are Hill's means for a dense polycrystal at 0 K. They say how a perfect crystal gives at first, and nothing of when it yields or breaks. Our DFT code, VASP or ABINIT gives the forces and stresses, and our own scripts fit the constants to them. Outside our DFT code they also relax the atoms, and they correct VASP's stress for its cutoff."}, "notes": ["VASP strained the relaxed crystal, in vdW-DF3-opt2."], "structure": {"cell": {"a": 4.122}, "sites": [["Au", "4a", 0, 0, 0]], "relaxed_in": "vdW-DF3-opt2", "starting_structure": "a measured one from the Crystallography Open Database"}, "values": {"bulk_modulus_in_GPa": 156, "shear_modulus_in_GPa": 21, "Young's_modulus_in_GPa": 59}, "notes_on_the_results": {"notes": ["Elastic constants in GPa (atoms relaxed under strains of about 2%): C₁₁ = 171, C₁₂ = 148, C₄₄ = 30.4.", "A polycrystal, by Hill's mean: bulk modulus 156 GPa, shear modulus 20.5 GPa, Young's modulus 59.0 GPa, Poisson's ratio 0.44."]}, "run_times": {"this_calculation": ["The learned potential PET-OMat, finite-difference Hessian to precondition DFT's relaxation, 2 runs (1 atom): 1 s each on 4 vCPUs (AMD EPYC).", "VASP, vdW-DF3-opt2 relaxation in a fixed cell for the elastic constants, 2 runs (1 atom, 28×28×28 k-mesh, 1 step): 74 to 80 s each on 16 vCPUs (Intel Xeon).", "Together these used 41 vCPU-minutes."]}}